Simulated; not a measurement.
{"material": "amorphous Hf₃₄Si₃₄Ta₃₂ oxide", "family": "amorphous high-κ oxides", "design": {"base": "Hf", "second": "Ta", "second_percent": 32, "third": "Si", "third_percent": 34, "fourth": null, "fourth_percent": 0, "nitrogen": 0}, "nominal_atomic_percent": {"Hf": 10.76, "O": 68.35, "Si": 10.76, "Ta": 10.13}, "method": "One cell of this glass, which learned potentials quenched from the melt and DFT then relaxed. One cell's values scatter about the glass's. Springs kept the hot anions from pairing. So fast a quench leaves more disorder than a real glass has, and the composition may really crystallise or unmix. VASP then calculated the cells in r²SCAN+rVV10 at one k-point, without spin. A cell counts as relaxed if no force is over 0.15 eV/Å. A learned potential proposes how the ions follow a strain or a field, and directions in which it slides are pinned. That can leave one cell's modulus a fifth too high. The moduli are Voigt's averages, an upper bound. Neighbours are counted within 1.32 times the cation's usual distance to its three nearest anions, and their means are over the cations. The mean bond length averages each kind of bond's median. The formation energy is from the elements' crystals and molecules, whose runs had their own cutoff and k-meshes, with no correction. The electrons' responses are plain r²SCAN's. The spectrum is of independent electrons on a finer mesh, with the empty bands raised by HSE06's shift. Tauc's line is fitted where α is 30,000 to 200,000 per cm, and no gap is given where it ends well below the cells' lowest transitions. The index is at 633 nm, from ε∞ in a finite field, with that spectrum's dispersion.", "check_against_measurements": {"summary": "Against measurements on dense films and bulk glasses of oxides and oxynitrides, this method's mean error, and its root-mean-square error in a change, were: density 1% low and 5% (45 cases); Young's modulus 18% low and 21% (29 cases); index 1% high and 3% (34 cases); dielectric constant κ 3% low and 37% (76 cases); Tauc gap 13% low and 23% (31 cases, and 1 with no value). Over amorphous materials of all sorts, they were 1% high and 2% for 50 bond lengths, and 1% high and 13% for 53 coordination numbers. No formation energy or thermal conductivity was compared.", "properties": {"density": {"bar": "met", "least_change_taken_as_resolved": "12%"}, "Young's modulus": {"bar": "missed, with an error in a change of 21% (23% among films), against a bar of 11% and 64% for predicting no change", "least_change_taken_as_resolved": "26%"}, "refractive index": {"bar": "missed, with an error in a change of 4.1% among films, against a bar of 3.5% and 19% for predicting no change", "least_change_taken_as_resolved": "7%"}, "dielectric constant κ": {"bar": "missed, with an error in a change of 37% (45% among films), against a bar of 15% and 90% for predicting no change", "least_change_taken_as_resolved": "57%"}, "Tauc gap": {"bar": "missed, with an error in a change of 23%, against a bar of 9% and 39% for predicting no change", "least_change_taken_as_resolved": "26%"}, "mean bond length": {"bar": "missed, with an error in a change of 2.7% among films, against a bar of 2% and 22% for predicting no change", "least_change_taken_as_resolved": "4%"}, "mean coordination number": {"bar": "missed, with an error in a change of 13% (15% among films), against a bar of 10% and 69% for predicting no change", "least_change_taken_as_resolved": "17%"}}}, "atoms_in_the_cell": {"Hf": 10, "O": 67, "Si": 11, "Ta": 10}, "density_g_per_cm3": 5.777, "youngs_modulus_gpa": 81.714, "mean_coordination": 4.935, "mean_bond_length_angstrom": 1.879, "formation_energy_ev_per_atom": -3.19, "bulk_modulus_gpa": 49.011, "shear_modulus_gpa": 33.431, "failures": [], "structure_from_the_learned_potential": {"cubic_cell_side_angstrom": 11.322, "positions_angstrom": {"Hf": [[7.143, 10.984, 11.291], [3.768, 10.425, 6.729], [7.744, 7.538, 0.254], [4.911, 1.456, 8.732], [1.641, 2.455, 2.708], [6.98, 8.452, 8.361], [10.792, 0.714, 8.818], [7.958, 4.792, 2.256], [0.512, 5.882, 9.275], [9.796, 9.873, 5.676]], "O": [[0.763, 1.431, 10.083], [9.978, 5.23, 9.373], [11.211, 8.026, 9.248], [3.209, 3.744, 2.998], [1.414, 6.465, 7.613], [2.04, 0.539, 3.623], [9.719, 7.769, 0.386], [11.041, 1.773, 2.149], [7.226, 9.22, 10.311], [8.902, 8.868, 8.016], [3.03, 8.584, 7.008], [0.964, 2.665, 4.629], [2.198, 0.229, 6.418], [6.375, 0.011, 1.837], [7.856, 2.728, 2.136], [11.275, 1.598, 7.083], [3.469, 7.153, 2.686], [1.024, 4.142, 1.623], [1.853, 9.127, 3.674], [10.952, 10.335, 7.635], [2.294, 1.709, 1.004], [4.698, 3.665, 8.752], [7.189, 2.106, 4.92], [5.754, 8.665, 3.074], [7.369, 6.768, 2.217], [9.851, 5.249, 2.18], [2.484, 10.948, 10.824], [6.23, 4.176, 6.144], [5.641, 4.88, 2.326], [3.938, 10.309, 4.658], [4.95, 0.978, 6.601], [10.728, 8.234, 6.428], [3.905, 8.795, 11.078], [6.216, 9.995, 7.084], [4.262, 3.771, 0.491], [5.245, 2.322, 2.601], [5.59, 7.133, 0.492], [6.086, 0.839, 10.212], [7.856, 9.358, 1.408], [8.84, 0.644, 0.28], [5.421, 6.44, 4.44], [10.782, 10.11, 1.469], [6.803, 7.028, 6.894], [8.031, 4.533, 4.262], [4.011, 11.077, 8.587], [5.268, 7.752, 9.135], [8.106, 5.283, 0.134], [8.649, 3.376, 6.715], [10.963, 11.101, 4.724], [8.577, 11.275, 6.416], [0.591, 6.417, 11.212], [6.932, 1.753, 7.784], [2.3, 6.906, 5.092], [9.24, 1.894, 8.969], [3.688, 6.081, 10.348], [3.287, 2.059, 9.958], [7.807, 6.78, 9.575], [6.479, 11.165, 4.381], [0.889, 6.839, 2.905], [8.596, 0.211, 3.094], [10.547, 10.381, 10.17], [1.746, 4.347, 9.58], [3.362, 10.244, 1.937], [8.478, 9.073, 4.348], [3.883, 6.081, 6.935], [1.502, 8.817, 0.531], [7.676, 4.037, 9.082]], "Si": [[2.564, 7.085, 6.689], [2.841, 9.743, 0.49], [4.556, 7.438, 10.516], [2.15, 7.551, 3.634], [2.845, 10.44, 3.496], [8.172, 2.768, 8.175], [2.176, 1.21, 10.822], [7.625, 3.597, 5.485], [8.422, 5.27, 9.829], [10.533, 8.772, 7.953], [4.5, 3.689, 2.088]], "Ta": [[6.835, 1.482, 3.03], [7.254, 9.774, 3.151], [11.07, 8.952, 11.176], [3.545, 4.145, 10.078], [9.934, 0.396, 1.771], [6.736, 0.343, 6.268], [5.561, 5.916, 6.18], [0.806, 1.056, 5.527], [0.205, 5.719, 1.589], [5.343, 6.888, 2.535]]}}, "structure_relaxed_by_dft": {"cubic_cell_side_angstrom": 11.266, "positions_angstrom": {"Hf": [[7.162, 10.938, 11.202], [3.74, 10.337, 6.742], [7.72, 7.502, 0.24], [4.876, 1.461, 8.689], [1.635, 2.48, 2.752], [6.973, 8.415, 8.272], [10.738, 0.705, 8.831], [7.903, 4.77, 2.241], [0.481, 5.81, 9.199], [9.718, 9.815, 5.672]], "O": [[0.721, 1.444, 10.135], [9.912, 5.128, 9.354], [11.158, 7.949, 9.189], [3.207, 3.764, 3.038], [1.351, 6.359, 7.518], [2.029, 0.553, 3.651], [9.716, 7.655, 0.449], [11.004, 1.792, 2.165], [7.262, 9.184, 10.206], [8.899, 8.836, 7.841], [2.92, 8.532, 7.016], [0.959, 2.69, 4.667], [2.199, 0.243, 6.433], [6.363, 11.265, 1.788], [7.823, 2.717, 2.097], [11.233, 1.623, 7.121], [3.421, 7.118, 2.616], [1.065, 4.163, 1.627], [1.824, 9.097, 3.64], [10.943, 10.301, 7.62], [2.335, 1.734, 1.06], [4.674, 3.664, 8.683], [7.156, 2.082, 4.878], [5.685, 8.651, 3.016], [7.333, 6.757, 2.213], [9.8, 5.165, 2.129], [2.453, 10.916, 10.801], [6.176, 4.124, 6.113], [5.627, 4.848, 2.311], [3.914, 10.224, 4.677], [4.895, 0.97, 6.577], [10.783, 8.221, 6.351], [3.946, 8.81, 11.019], [6.143, 9.919, 7.008], [4.206, 3.807, 0.49], [5.19, 2.286, 2.548], [5.579, 7.086, 0.458], [6.09, 0.856, 10.148], [7.84, 9.307, 1.365], [8.86, 0.643, 0.285], [5.371, 6.415, 4.404], [10.763, 10.022, 1.482], [6.786, 6.97, 6.841], [7.992, 4.52, 4.245], [3.997, 11.004, 8.593], [5.271, 7.737, 9.067], [8.007, 5.262, 0.13], [8.617, 3.356, 6.69], [10.855, 11.099, 4.728], [8.507, 11.231, 6.422], [0.629, 6.403, 11.112], [6.871, 1.744, 7.72], [2.315, 6.866, 5.035], [9.155, 1.848, 8.955], [3.626, 6.101, 10.256], [3.266, 2.058, 9.924], [7.813, 6.759, 9.497], [6.417, 11.098, 4.32], [0.825, 6.835, 2.888], [8.55, 0.2, 3.075], [10.486, 10.276, 10.131], [1.708, 4.286, 9.53], [3.369, 10.228, 1.95], [8.42, 9.007, 4.337], [3.854, 6.067, 6.933], [1.55, 8.742, 0.541], [7.589, 4.0, 9.038]], "Si": [[2.516, 7.026, 6.644], [2.858, 9.714, 0.506], [4.541, 7.428, 10.445], [2.119, 7.518, 3.585], [2.834, 10.398, 3.506], [8.116, 2.737, 8.137], [2.165, 1.236, 10.826], [7.583, 3.576, 5.461], [8.351, 5.226, 9.781], [10.545, 8.725, 7.884], [4.465, 3.68, 2.08]], "Ta": [[6.794, 1.473, 2.989], [7.225, 9.714, 3.112], [11.052, 8.851, 11.141], [3.515, 4.155, 10.009], [9.931, 0.38, 1.792], [6.674, 0.346, 6.204], [5.517, 5.87, 6.149], [0.799, 1.065, 5.549], [0.189, 5.712, 1.549], [5.309, 6.858, 2.514]]}}, "run_times": ["melt and quench on the learned potential PET-MAD-S 1.6 (with VASP's single points, to correct its pressure), 6 runs (98 to 101 atoms): 6,424 to 7,470 s each on 4 vCPUs (AMD EPYC).", "r²SCAN+rVV10 relaxation in VASP, 6 runs (98 to 101 atoms): 354 to 1,588 s each on 16 vCPUs (AMD EPYC, Intel Xeon).", "r²SCAN response to a field in VASP, 4 runs (101 atoms): 2,383 to 4,341 s each on 16 vCPUs (AMD EPYC).", "r²SCAN+rVV10 force constants in VASP, 4 runs (101 atoms): 590 to 1,365 s each on 16 vCPUs (AMD EPYC, Intel Xeon).", "r²SCAN+rVV10 elastic constants in VASP, 6 runs (98 to 101 atoms): 828 to 1,387 s each on 16 vCPUs (AMD EPYC, Intel Xeon).", "HSE06 levels in VASP, 4 runs (101 atoms): 195 to 306 s each on 16 vCPUs (AMD EPYC, Intel Xeon).", "r²SCAN optical spectrum in VASP, 4 runs (101 atoms): 444 to 846 s each on 16 vCPUs (AMD EPYC, Intel Xeon).", "r²SCAN response to a field in VASP (again, by damped steps, as the Born charges had missed their sum rule) (101 atoms): 1,641 s on 16 vCPUs (Intel Xeon)."]}